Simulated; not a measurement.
{"property": "XPS core-level shifts at a defect", "host": "4H-SiC", "formula": "SiC", "space_group": "P6_3mc", "defect": "Re on a site of Si", "symbol": "Re_Si(-1)", "charge": -1, "series": ["Core-level shifts of the host's atoms around a guest on a site of Si in 4H-SiC"], "method": "Every value is calculated by DFT, and not measured, in the plane-wave PAW program VASP 6.6.1. The cell has 160 sites, on a lattice from r²SCAN in our DFT code, with one mean-value k-point, a cutoff of 410 eV and the PAW files C, Re_pv and Si_GW. The start is the lowest state of this charge in an earlier search of many sites, shapes and spins, in r²SCAN and HSE06. Its relaxation is in the meta-GGA r²SCAN, as a closed shell. That state's bonds, charges and core levels are used to choose at most three atoms, within 5.5 Å of the defect. On that structure, r²SCAN, the screened hybrid HSE06 and the GGA PBEsol give each one's binding energy as the difference of two total energies (ΔSCF), without and with a whole core hole. Its electron leaves the cell, the valence electrons relax, and the atoms and the other core electrons are held. The hole has no spin, and there is no spin–orbit coupling. Such an energy holds a constant of the PAW file, so only its shift is given, from a reference in the same supercell. Our own code aligns each cell with the perfect one by its far atoms' core levels, and takes out the potential of a charged defect's images, as Kumagai and Oba's point charges (Phys. Rev. B 89, 195205) in the crystal's calculated static permittivity. Bader charges are from critic2, with the smooth valence density summed in the whole density's basins, so they can differ from all-electron ones. The warm-ups start from neutral atoms' density, which in a charged cell draws a harmless warning from VASP's mixer (BRMIX).", "definitions": "A positive shift is to a higher binding energy. It's that between two peaks of one sample, with one Fermi level, in the limit of few defects. A defect that moves the Fermi level also moves all the peaks together, which isn't counted. A charged defect's own potential is counted, with no screening by free carriers or by a nearby defect of the other sign. The initial-state part is from the Kohn–Sham core level in the ground state, and the screening part is the rest, which is negative where the electrons screen the hole better than at the reference. The final state is the one that an SCF with a closed shell reached, and there are no satellites, widths or intensities. Few atoms lie beside a dilute defect, so a shift doesn't show that its peak could be seen. A small v is a vacancy.", "lab_check": "This method missed its lab check, whose mark was a mean miss of 25%. On 36 shifts of a host's atom with one or two known bonds changed, r²SCAN's mean miss was 0.63 eV, or 56% of the measured shifts' mean size (59% in HSE06 and 52% in PBEsol). Of the 34 that were measured at 0.3 eV or more, it gave 33 the right sign and 1 almost no shift, but it gave the smaller shift of Si–H in silicon the wrong sign. All are lines of O, C, Si, Ge or As, so no metal's line was checked, and none was measured at a lone defect in a bulk crystal. They are of the same bond at a surface, at an interface or in a film, where its strain, screening and charge differ. Our shift was too large in 13 of the 14 where our defect was charged (mostly O–H), and too small in 15 of the 22 where it was neutral. On 6 shifts between two forms of a guest, mostly in heavily doped or implanted samples, r²SCAN's mean miss was 2.55 eV (89%), with every sign right. Most of that miss is from two shifts in SiO₂ between forms of opposite charge, which it made about 2.5 times too large.", "known_error": "In our tests in r²SCAN, a cell about twice as large moved 35 shifts at 16 charged defects by a mean 0.02 eV (1.5% of their mean size) and at most 0.08, and 12 shifts at 6 neutral ones by a mean 0.04 eV (6%) and at most 0.15, at a deep defect in silicon. A cutoff of 600 eV with harder PAW files for the light elements moved 20 shifts by a mean 0.01 eV (0.7%). Like atoms' core levels in the perfect cells differ by up to 0.04 eV, and mostly by under 0.01, so a shift of under 0.1 eV means little. Searching 47 defects again, with three times the random moves, found a state that was over 0.1 eV lower at 5 of their 154 stable charges (3%), all in oxides.", "notes": ["Re's own line isn't given, as this defect is the reference for Re's other forms in this crystal.", "In our tests on a few gas molecules, the frozen core of this PAW file for Si made Si 2p shifts about 10% larger than all-electron ΔSCF's in PySCF with bonds to F or Cl, and about 20% with bonds to O."], "lines": [{"line": "C 1s", "atom": "C3", "which": "the C whose bonds the defect changes most, or one of several such, which is on or near a site of its own, 2.0 Å from the nearest part of the defect", "neighbours_in_r²SCAN": "3 Si at 1.86 Å and 1 Re at 2.03 Å", "Bader_charge_in_r²SCAN_e": -2.36, "against": "the line of C on the same kind of site in the perfect crystal", "shift_eV": {"r²SCAN": -0.7, "HSE06": -0.76, "PBEsol": -0.57}, "shift_from_the_mean_line_of_all_its_sites_eV": {"r²SCAN": -0.67, "HSE06": -0.74, "PBEsol": -0.55}, "agreement_between_methods": "The three methods agree on the sign. They span 0.19 eV, or 28% of their mean size.", "parts_in_r²SCAN_eV": {"initial_state": -0.48, "screening": -0.22}, "alignment_and_images_included_in_r²SCAN_eV": -0.33, "reference_sites_in_r²SCAN": [{"share": 0.5, "neighbours": "4 Si at 1.88 to 1.90 Å", "Bader_charge_e": -2.73, "shift_from_the_mean_eV": -0.03}, {"is_this_atom's": true, "share": 0.5, "neighbours": "4 Si at 1.89 Å", "Bader_charge_e": -2.73, "shift_from_the_mean_eV": 0.03}]}, {"line": "C 1s", "atom": "C5", "which": "of the C at and around the defect, the one with the largest initial-state shift, which is on or near a site of its own, 2.0 Å from the nearest part of the defect", "neighbours_in_r²SCAN": "3 Si at 1.83 Å and 1 Re at 2.03 Å", "Bader_charge_in_r²SCAN_e": -2.47, "against": "the line of C on the same kind of site in the perfect crystal", "shift_eV": {"r²SCAN": -0.91, "HSE06": -0.99, "PBEsol": -0.79}, "shift_from_the_mean_line_of_all_its_sites_eV": {"r²SCAN": -0.93, "HSE06": -1.02, "PBEsol": -0.82}, "agreement_between_methods": "The three methods agree on the sign. They span 0.20 eV, or 22% of their mean size.", "parts_in_r²SCAN_eV": {"initial_state": -0.73, "screening": -0.18}, "alignment_and_images_included_in_r²SCAN_eV": -0.33, "reference_sites_in_r²SCAN": [{"is_this_atom's": true, "share": 0.5, "neighbours": "4 Si at 1.88 to 1.90 Å", "Bader_charge_e": -2.73, "shift_from_the_mean_eV": -0.03}, {"share": 0.5, "neighbours": "4 Si at 1.89 Å", "Bader_charge_e": -2.73, "shift_from_the_mean_eV": 0.03}]}, {"line": "Si 2p", "atom": "Si8", "which": "of the Si at and around the defect, the one with the largest initial-state shift, which is on or near a site of its own, 3.1 Å from the nearest part of the defect", "neighbours_in_r²SCAN": "4 C at 1.83 to 1.89 Å", "Bader_charge_in_r²SCAN_e": 2.74, "against": "the line of Si on the same kind of site in the perfect crystal", "shift_eV": {"r²SCAN": -0.62, "HSE06": -0.61, "PBEsol": -0.59}, "shift_from_the_mean_line_of_all_its_sites_eV": {"r²SCAN": -0.64, "HSE06": -0.63, "PBEsol": -0.61}, "agreement_between_methods": "The three methods agree on the sign. They span 0.03 eV, or 5% of their mean size.", "parts_in_r²SCAN_eV": {"initial_state": -0.51, "screening": -0.11}, "alignment_and_images_included_in_r²SCAN_eV": -0.32, "reference_sites_in_r²SCAN": [{"is_this_atom's": true, "share": 0.5, "neighbours": "4 C at 1.88 to 1.89 Å", "Bader_charge_e": 2.74, "shift_from_the_mean_eV": -0.02}, {"share": 0.5, "neighbours": "4 C at 1.89 to 1.90 Å", "Bader_charge_e": 2.73, "shift_from_the_mean_eV": 0.02}]}], "structure_in_r²SCAN": {"shape": "One Re lies on a 4-fold site of Si, with 4 C at 2.02 to 2.03 Å. The site of Si that holds Re is of kind 2 of 2, which has 4 C at 1.89 to 1.90 Å in the perfect crystal.", "largest_force_eV_per_Å": 0.02, "triplet_above_the_closed_shell_at_this_structure_and_k_point_eV": 0.42, "nearest_and_most_shifted_atoms": {"columns": "atom, x, y and z (Å from the defect's middle), Bader charge (e), and initial-state shift (eV; C 1s and Si 2p) from its own site in the perfect crystal, or for one of the defect's own atoms from its reference", "rows": ["Re1 0.000 0.000 0.000 +0.95 –", "C2 1.632 0.941 -0.741 -2.37 -0.51", "C3 -1.641 0.931 -0.742 -2.36 -0.48", "C4 -0.015 -1.889 -0.738 -2.36 -0.49", "C5 -0.013 -0.009 2.030 -2.47 -0.73", "Si6 1.525 0.880 2.477 +2.73 -0.48", "Si7 -1.548 0.880 2.479 +2.74 -0.49", "Si8 -0.011 -1.782 2.480 +2.74 -0.51", "Si9 1.548 2.677 -0.072 +2.71 -0.47", "Si10 3.094 0.002 -0.073 +2.71 -0.47", "Si11 -1.568 2.668 -0.071 +2.71 -0.50", "Si12 1.526 -2.692 -0.070 +2.71 -0.50", "Si13 -3.111 0.001 -0.074 +2.71 -0.47", "Si14 -1.554 -2.696 -0.071 +2.71 -0.49", "Si15 1.545 0.890 -2.601 +2.73 -0.45", "Si16 -0.014 -1.802 -2.599 +2.73 -0.46"]}, "primitive_cell_Å": ["3.0779 0.0000 0.0000", "-1.5390 2.6655 0.0000", "0.0000 0.0000 10.0772"], "supercell_matrix": [[0, 4, 0], [2, -1, -1], [-5, -2, 0]], "nearest_image_Å": 12.3}, "run_times": ["r²SCAN relaxation in VASP, with core levels and a triplet's single point (160 atoms): 484 s on 16 vCPUs (AMD EPYC).", "r²SCAN relaxation of the perfect cell in VASP, with core levels and Bader charges (160 atoms): 369 s on 16 vCPUs (AMD EPYC).", "r²SCAN single point in VASP, and its Bader charges in critic2, 2 runs (160 atoms): 227 to 228 s each on 16 vCPUs (AMD EPYC).", "r²SCAN single points without a core hole and with each, in VASP, from a semilocal warm-up, 3 runs (160 atoms): 379 to 762 s each on 16 vCPUs (AMD EPYC).", "HSE06 single point without a core hole, in VASP, from a semilocal warm-up, 2 runs (160 atoms): 522 to 651 s each on 16 vCPUs (AMD EPYC).", "HSE06 single point with a core hole, in VASP, from a semilocal warm-up, 7 runs (160 atoms): 397 to 5,655 s each on 16 vCPUs (AMD EPYC).", "PBEsol single points without a core hole and with each, in VASP, from a semilocal warm-up, 3 runs (160 atoms): 191 to 359 s each on 16 vCPUs (AMD EPYC).", "PBEsol single point without a core hole, in VASP, from a semilocal warm-up (160 atoms): 72 s on 16 vCPUs (AMD EPYC)."]}